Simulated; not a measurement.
{"formula": "ScPd12Sn3", "space_group": "P4/mmm", "property": "electric field gradients and quadrupole couplings", "method": {"name": "r²SCAN", "program": "our DFT code", "known_error": "In our tests on 74 crystals, 83 quadrupole couplings of various elements lay typically 10% from the measured ones, and within 25% four times in five, though small ones can be far off."}, "notes": ["The gradients are for atoms at rest. Vzz is the tensor's principal value of largest size. A coupling is the size of eQVzz/h, for the isotope's tabulated quadrupole moment Q (Stone, IAEA, INDC(NDS)-0833, 2021). A site's number counts its element's sites in the structure's order.", "Spin–orbit coupling is left out, which can move the gradients at and beside Sn. In our tests it moved some heavy elements' by next to nothing, and Bi's in Bi₂Se₃ by over half."], "caution": "Some of these results are doubtful; see the notes after them.", "values": {"sites": {"Sc": {"Vzz_1e21_V_per_m2": 0.21, "asymmetry": 0.0, "Vzz_axis": "along c", "isotope": "45Sc", "quadrupole_coupling_size_MHz": 1.11, "highest_NQR_line_MHz": 0.238}, "Pd1": {"Vzz_1e21_V_per_m2": -9.86, "asymmetry": 0.0, "isotope": "105Pd", "quadrupole_coupling_size_MHz": 157, "highest_NQR_line_MHz": 47.2}, "Pd2": {"Vzz_1e21_V_per_m2": -8.15, "asymmetry": 0.0, "isotope": "105Pd", "quadrupole_coupling_size_MHz": 130, "highest_NQR_line_MHz": 39.0}, "Pd3": {"Vzz_1e21_V_per_m2": -7.67, "asymmetry": 0.0, "isotope": "105Pd", "quadrupole_coupling_size_MHz": 122, "highest_NQR_line_MHz": 36.7}, "Pd4": {"Vzz_1e21_V_per_m2": -8.17, "asymmetry": 0.12, "isotope": "105Pd", "quadrupole_coupling_size_MHz": 130, "highest_NQR_line_MHz": 39.0}, "Pd5": {"Vzz_1e21_V_per_m2": -8.86, "asymmetry": 0.04, "isotope": "105Pd", "quadrupole_coupling_size_MHz": 141, "highest_NQR_line_MHz": 42.4}, "Sn1": {"Vzz_1e21_V_per_m2": null}, "Sn2": {"Vzz_1e21_V_per_m2": -0.24, "asymmetry": 0.0}}}, "structure": {"cell": {"a": 4.001, "c": 15.936}, "sites": [["Sc", "1a", 0, 0, 0], ["Pd", "1c", 0.5, 0.5, 0], ["Pd", "1d", 0.5, 0.5, 0.5], ["Pd", "2h", 0.5, 0.5, 0.2497], ["Pd", "4i", 0, 0.5, 0.1243], ["Pd", "4i", 0, 0.5, 0.3745], ["Sn", "1b", 0, 0, 0.5], ["Sn", "2g", 0, 0, 0.2491]], "relaxed_in": "r²SCAN", "starting_structure": "a calculated one from the Alexandria database"}, "ground_state": {"method": "r²SCAN", "program": "our DFT code", "energy_above_hull_meV_per_atom": 0, "magnetic_order": "none"}, "notes_on_the_results": {"notes": ["In 10²¹ V/m², Vzz comes out as +0.09 (asymmetry 0.00) at Sn1. That isn't given as a value, since it changes much with the k-points.", "The gradient at Pd1, Pd2, Pd3, Pd4 and Pd5 is what is left of large parts that cancel. In our repeats of gradients over 0.3 × 10²¹ V/m² that passed our other checks, our DFT code's and VASP's sizes differed by over a quarter at 3 of 36 sites of Pd and 12 of 55 of Pt.", "At Pd1, Pd2, Pd3, Pd4, Pd5 and Sn2, a coarser mesh of k-points may change the gradient by up to a quarter, or by 0.04 × 10²¹ V/m² where it is small."]}, "run_times": {"this_property": ["Our DFT code, r²SCAN single point with electric field gradients (16 atoms, 726 k-points): 26 s on 16 vCPUs (Intel Xeon).", "Our DFT code, r²SCAN single point with electric field gradients (16 atoms, 324 k-points): 39 s on 4 vCPUs (Intel Xeon).", "Together these used 9.5 vCPU-minutes."]}}